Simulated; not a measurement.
{"formula": "RbSmSe2", "space_group": "R-3m", "property": "band gap", "method": {"name": "HSE06, without phonons or spin–orbit coupling", "program": "our DFT code", "known_error": "In our tests on six semiconductors with 4f electrons in the core, HSE06's gap was narrower than the measured one, mostly an edge of absorption, by 0.35 eV on average and by up to 0.6."}, "notes": ["Real 4f levels can lie within the gap, and absorb light below it.", "Coordinates of k are in the reciprocal axes of the conventional cell.", "The remaining notes are on the crystal's structure and ground state.", "Sm is calculated as trivalent, with its 4f electrons held in the core, so their moment and levels are left out. Its PAW file is pslibrary's, regenerated with an added f projector that was set by agreement with VASP."], "values": {"band_gap_eV": 2.65, "gap_type": "indirect", "valence_top_at": "Γ", "conduction_bottom_at": "zone-boundary point k = (0, 0.5, 1)", "least_direct_gap_eV": 3.35, "least_direct_gap_at": "zone-boundary point k = (0, 0.5, 1)"}, "structure": {"cell": {"a": 4.277, "c": 23.718}, "sites": [["Rb", "3a", 0, 0, 0], ["Sm", "3b", 0, 0, 0.5], ["Se", "6c", 0, 0, 0.2337]], "relaxed_in": "r²SCAN+rVV10", "starting_structure": "a measured one from the Crystallography Open Database"}, "ground_state": {"method": "r²SCAN+rVV10", "program": "our DFT code", "energy_above_hull_meV_per_atom": 0, "band_gap_eV": 2.18, "magnetic_order_without_4f_moments": "none"}, "run_times": {"this_property": ["Our DFT code, HSE06 single point with band energies (4 atoms, 81 k-points, bands at 3 k-points): 32 s on 16 vCPUs (AMD EPYC)."]}}